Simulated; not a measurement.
{"series": "Core levels of the products of the adsorption of chlorinating gases on bare Si₀.₅Ge₀.₅(100), with buckled dimers (p(2×2))", "what_changes": "the gas", "about": "These values are gathered from the members' own records, and the series may have further members that aren't given here. A pair of members is compared in the methods that have both. The methods disagree on it if two put it in opposite orders, each by more than any stated margin, and it's otherwise too close to tell if one is within that margin. Signs are counted likewise. A percentage is null where the mean size is within the margin. Agreement between methods doesn't show that they're right.", "quantities": [{"quantity": "Cl 2p3/2 binding energy from the clean face's vacuum level, in eV", "methods_and_checks": ["Plane-wave PAW DFT in VASP 6.6.1, as the difference of total energies with and without a core hole, corrected on a surface for the hole's periodic images. Each functional takes the same structure, which r²SCAN+rVV10 in our DFT code relaxed, mostly from a learned potential's proposal. Each element's binding energies are tied to one measured line, so the functionals' agreement on their size shows little, and it's their changes between members that test them. The runs have a frozen core, and on our test molecules r²SCAN's 2p shifts of Al, Si, P and S were on average 6 to 7% larger than all-electron PySCF's, by up to 0.6 eV, and some metals' were off by as large a share or more. A small shift whose initial- and final-state parts nearly cancel can be off by a larger one. A member with unlike atoms of an element gives the sort that its note names. Unless the quantity names an element, that atom can be of another element from one member to the next, as the one that binds comes first. Outside metals each face has its own zero, its vacuum level, so a change of binding energy between faces includes that of their potentials, and spectra wouldn't show it as it stands. Members can differ in their site and coverage, and their own records have the known errors."], "members": [{"member": "HCl", "note": "2p3/2 of Cl, bonded to Si of the surface", "r²SCAN": 203.89, "HSE06": 203.81, "PBEsol": 203.83}, {"member": "Cl2", "note": "2p3/2 of Cl, bonded to Si of the surface", "r²SCAN": 203.62, "HSE06": 203.53, "PBEsol": 203.58}, {"member": "BCl3", "note": "2p3/2 of Cl, bonded to Si of the surface; its sort is unchecked against measurements", "r²SCAN": 203.89, "HSE06": 203.81, "PBEsol": 203.82}], "agreement": {"margin": 0.1, "all methods": {"on_each_member's_sign": {"agree": 3, "disagree": 0}, "on_each_pair's_order": {"agree": 2, "disagree": 0, "too_close_to_tell": 1}}, "HSE06 against r²SCAN": {"on_each_member's_sign": {"agree": 3, "disagree": 0}, "on_each_pair's_order": {"agree": 2, "disagree": 0, "too_close_to_tell": 1}, "mean_difference": -0.0833, "mean_absolute_difference_as_percent_of_the_mean_size": 0.0, "mean_absolute_difference_in_changes_between_members_as_percent_of_their_mean_size": 3.7}, "PBEsol against r²SCAN": {"on_each_member's_sign": {"agree": 3, "disagree": 0}, "on_each_pair's_order": {"agree": 2, "disagree": 0, "too_close_to_tell": 1}, "mean_difference": -0.0567, "mean_absolute_difference_as_percent_of_the_mean_size": 0.0, "mean_absolute_difference_in_changes_between_members_as_percent_of_their_mean_size": 11.1}}}, {"quantity": "shift of the named atom's line from the free molecule's, in eV", "methods_and_checks": ["Plane-wave PAW DFT in VASP 6.6.1, as the difference of total energies with and without a core hole, corrected on a surface for the hole's periodic images. Each functional takes the same structure, which r²SCAN+rVV10 in our DFT code relaxed, mostly from a learned potential's proposal. Each element's binding energies are tied to one measured line, so the functionals' agreement on their size shows little, and it's their changes between members that test them. The runs have a frozen core, and on our test molecules r²SCAN's 2p shifts of Al, Si, P and S were on average 6 to 7% larger than all-electron PySCF's, by up to 0.6 eV, and some metals' were off by as large a share or more. A small shift whose initial- and final-state parts nearly cancel can be off by a larger one. A member with unlike atoms of an element gives the sort that its note names. Unless the quantity names an element, that atom can be of another element from one member to the next, as the one that binds comes first. Outside metals each face has its own zero, its vacuum level, so a change of binding energy between faces includes that of their potentials, and spectra wouldn't show it as it stands. Members can differ in their site and coverage, and their own records have the known errors."], "members": [{"member": "HCl", "note": "2p3/2 of Cl, bonded to Si of the surface; counted from free HCl's Cl bonded to H", "r²SCAN": -3.5, "HSE06": -3.58, "PBEsol": -3.56}, {"member": "Cl2", "note": "2p3/2 of Cl, bonded to Si of the surface; counted from free Cl2's Cl bonded to Cl", "r²SCAN": -4.3, "HSE06": -4.36, "PBEsol": -4.33}, {"member": "BCl3", "note": "1s of B in BCl2, bonded to 2 Cl, and to Ge of the surface; counted from free BCl3's B bonded to 3 Cl; its own record has a doubt; its sort is unchecked against measurements. Its energy was slow to settle, probably as electrons drifted into a level that the hole pulls down, so every functional's value may include some or all of that transfer.", "r²SCAN": -3.81, "HSE06": -3.72, "PBEsol": -3.7}], "agreement": {"margin": 0.1, "all methods": {"on_each_member's_sign": {"agree": 3, "disagree": 0}, "on_each_pair's_order": {"agree": 3, "disagree": 0}}, "HSE06 against r²SCAN": {"on_each_member's_sign": {"agree": 3, "disagree": 0}, "on_each_pair's_order": {"agree": 3, "disagree": 0}, "mean_difference": -0.0167, "mean_absolute_difference_as_percent_of_the_mean_size": 2.0, "mean_absolute_difference_in_changes_between_members_as_percent_of_their_mean_size": 21.2}, "PBEsol against r²SCAN": {"on_each_member's_sign": {"agree": 3, "disagree": 0}, "on_each_pair's_order": {"agree": 3, "disagree": 0}, "mean_difference": 0.00667, "mean_absolute_difference_as_percent_of_the_mean_size": 1.7, "mean_absolute_difference_in_changes_between_members_as_percent_of_their_mean_size": 21.2}}}, {"quantity": "shift from the substrate's own line, of a surface atom that the species has changed, in eV", "methods_and_checks": ["Plane-wave PAW DFT in VASP 6.6.1, as the difference of total energies with and without a core hole, corrected on a surface for the hole's periodic images. Each functional takes the same structure, which r²SCAN+rVV10 in our DFT code relaxed, mostly from a learned potential's proposal. Each element's binding energies are tied to one measured line, so the functionals' agreement on their size shows little, and it's their changes between members that test them. The runs have a frozen core, and on our test molecules r²SCAN's 2p shifts of Al, Si, P and S were on average 6 to 7% larger than all-electron PySCF's, by up to 0.6 eV, and some metals' were off by as large a share or more. A small shift whose initial- and final-state parts nearly cancel can be off by a larger one. A member with unlike atoms of an element gives the sort that its note names. Unless the quantity names an element, that atom can be of another element from one member to the next, as the one that binds comes first. Outside metals each face has its own zero, its vacuum level, so a change of binding energy between faces includes that of their potentials, and spectra wouldn't show it as it stands. Members can differ in their site and coverage, and their own records have the known errors."], "members": [{"member": "HCl", "note": "2p3/2 of surface Si bonded to 3 Ge, and to Cl of the species", "r²SCAN": 0.78, "HSE06": 0.79, "PBEsol": 0.72}, {"member": "Cl2", "note": "2p3/2 of surface Si bonded to Si and 2 Ge, and to Cl of the species", "r²SCAN": 0.54, "HSE06": 0.55, "PBEsol": 0.5}, {"member": "BCl3", "note": "3d5/2 of surface Ge bonded to 3 Si, and to B of the species; its sort is unchecked against measurements", "r²SCAN": 0.09, "HSE06": 0.12, "PBEsol": 0.08}], "agreement": {"margin": 0.1, "all methods": {"on_each_member's_sign": {"agree": 2, "disagree": 0, "too_close_to_tell": 1}, "on_each_pair's_order": {"agree": 3, "disagree": 0}}, "HSE06 against r²SCAN": {"on_each_member's_sign": {"agree": 2, "disagree": 0, "too_close_to_tell": 1}, "on_each_pair's_order": {"agree": 3, "disagree": 0}, "mean_difference": 0.0167, "mean_absolute_difference_as_percent_of_the_mean_size": 3.5, "mean_absolute_difference_in_changes_between_members_as_percent_of_their_mean_size": 2.9}, "PBEsol against r²SCAN": {"on_each_member's_sign": {"agree": 2, "disagree": 0, "too_close_to_tell": 1}, "on_each_pair's_order": {"agree": 3, "disagree": 0}, "mean_difference": -0.0367, "mean_absolute_difference_as_percent_of_the_mean_size": 7.8, "mean_absolute_difference_in_changes_between_members_as_percent_of_their_mean_size": 7.2}}}]}